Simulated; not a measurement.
{"formula": "CsKGeSeS2", "space_group": "C2/m", "property": "orbital make-up of the electronic states", "method": {"name": "r²SCAN+rVV10, with Löwdin's projections of the states", "program": "our DFT code", "known_error": "In our tests on 61 crystals, our DFT code and VASP agreed within 0.05 eV on a centre and 1 point on a share nine times in ten, but another choice of orbitals often changes a share by 10 to 60% of itself, and typically moves a centre by 0.1 eV, or by 0.3 for an early metal's d and 0.7 for a metal's p."}, "notes": ["Our DFT code projects the states on free atoms' orbitals, made orthogonal by Löwdin's method, and our own script averages over energy, so counts and shares are approximate.", "A shell's centre is the mean energy of the middle 80% of its filled states, over all its element's atoms, and its marks are the means around their 10% and 90% points. Its count includes its share of the bonds, so a formally empty shell has one too.", "Energies are from the valence-band top, and states are counted down to −17 eV. A shell may have gaps between its marks, so its centre is a mean and needn't be a level. Weight in a distant band can pull a mark far out, and the centre too.", "The shares of the highest filled and the lowest empty state are means over any states that are degenerate with them. Those within 0.3 eV can differ, since a flatter band nearby can outweigh that state.", "The rest of the states lies in shells that aren't named, such as most elements' outer s, or in no orbital, as between the atoms. Most metals' empty p shells aren't projected on, so their neighbours' counts and shares take in part of that weight.", "The empty d shell of Cs isn't projected on, so the other atoms' shares take in part of that weight.", "These states are calculated without spin–orbit coupling, which would split Cs 5p and Se 4p.", "The remaining notes are on the crystal's structure and ground state.", "The gap in r²SCAN+rVV10 is typically 20 to 30% too narrow, by our tests."], "values": {"filled_shells": {"Cs 5p": {"electrons_per_atom": 6.0, "centre_eV": -7.58, "lower_mark_eV": -7.8, "upper_mark_eV": -7.2}, "K 3p": {"electrons_per_atom": 6.0, "centre_eV": -13.0, "lower_mark_eV": -13.1, "upper_mark_eV": -12.7}, "Ge 4s": {"electrons_per_atom": 1.2, "centre_eV": -9.53, "lower_mark_eV": -14.2, "upper_mark_eV": -6.3}, "Ge 4p": {"electrons_per_atom": 2.2, "centre_eV": null, "lower_mark_eV": null, "upper_mark_eV": -2.4}, "Se 4p": {"electrons_per_atom": 4.8, "centre_eV": -0.96, "lower_mark_eV": -3.7, "upper_mark_eV": -0.2}, "S 3p": {"electrons_per_atom": 4.8, "centre_eV": -1.87, "lower_mark_eV": -5.1, "upper_mark_eV": -0.5}}, "shares_within_0.3_eV_of_the_valence_band_top_percent": {"Se 4p": 74, "S 3p": 22, "the rest": 3}, "shares_within_0.3_eV_of_the_conduction_band_bottom_percent": {"S 3p": 33, "Ge 4s": 29, "Se 4p": 11, "Ge 4p": 9, "the rest": 18}, "shares_of_the_highest_filled_state_percent": {"Se 4p": 85, "S 3p": 14, "the rest": 1}, "shares_of_the_lowest_empty_state_percent": {"S 3p": 31, "Ge 4s": 28, "Ge 4p": 10, "Se 4p": 9, "the rest": 22}}, "structure": {"cell": {"a": 13.661, "b": 6.949, "c": 9.987, "beta": 127.52}, "sites": [["Cs", "4i", 0.2087, 0, 0.8327], ["K", "4i", 0.422, 0, 0.6365], ["Ge", "4i", 0.1235, 0, 0.1882], ["Se", "4i", 0.1185, 0, 0.4133], ["S", "4g", 0, 0.2412, 0], ["S", "4i", 0.3042, 0, 0.2472]], "relaxed_in": "r²SCAN+rVV10", "starting_structure": "a calculated one from the Open Quantum Materials Database"}, "ground_state": {"method": "r²SCAN+rVV10", "program": "our DFT code", "energy_above_hull_meV_per_atom": 0, "magnetic_order": "none"}, "notes_on_the_results": {"notes": ["Part of Ge 4p lies far down, among the s bands, which pull its lower mark down to −12.3 eV, and can pull its centre too, which comes out at −5.72 eV, so neither is given as a value.", "The highest energy at which Cs 5p holds most of the states is −7.39 eV, and the next band begins 0.05 eV above that. The highest energy at which K 3p holds most of the states is −12.89 eV, and the next band begins 0.30 eV above that."]}, "run_times": {"this_property": ["Our DFT code, r²SCAN+rVV10 single point with density of states (12 atoms, 5×5×5 k-mesh, 10×10×10 k-mesh for the density of states): 73 s on 16 vCPUs (Intel Xeon)."]}}